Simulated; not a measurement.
{"formula": "Rb3NbPo2Se2", "space_group": "Fmm2", "property": "refractive index and optical absorption", "method": {"name": "r²SCAN+rVV10 by independent particles, moved to HSE06's gap, without excitons, local fields, phonons or spin–orbit coupling", "program": "dft", "known_error": "In our tests on 54 crystals with direct gaps over 1.2 eV, it missed the refractive index measured below the gap by 3% on average, while Abbe numbers were about a quarter too high, and absorption near the edge was often only half the measured."}, "notes": ["If p, d or f levels of Po form a band edge, spin–orbit coupling mixes them, which can brighten a weak or forbidden transition, though not one that parity forbids, and can shrink the spread between polarisations.", "The onsets share the error of HSE06's gap. We have no test against measurement on compounds of Po or At, and in our tests on 56 of Tl, Pb or Bi, HSE06 without spin–orbit coupling missed the measured gap by 0.5 eV on average, and was usually too wide.", "Coordinates of k are in the reciprocal axes of the conventional cell.", "The remaining notes are on the crystal's structure and ground state.", "Nearly all the compounds of Po from which the hull is built are copies of like elements' compounds, so a missing competing phase is likelier than usual.", "Without spin–orbit coupling, the gap in r²SCAN+rVV10 of a compound of Pb, Bi or Po can be far wider than the real one, as it is in PbTe and Bi₂Te₃.", "With spin–orbit coupling a gap in r²SCAN+rVV10 is usually too narrow, so it needn't be nearer the real one than the gap without."], "caution": "Some of these results are doubtful; see the notes after them.", "values": {"refractive_index_at_long_wavelengths": 2.33, "electronic_permittivity": 5.44, "refractive_index_at_589_nm": 2.79, "refractive_index_at_589_nm_by_polarisation": {"along a": 2.61, "along b": 3.04, "along c": 2.74}, "birefringence_at_long_wavelengths": 0.146, "birefringence_at_589_nm": 0.423, "abbe_number": null, "onset_of_direct_absorption_at_1_per_μm_eV": 1.86, "onset_above_band_gap_eV": 0.03, "onset_of_direct_absorption_at_10_per_μm_eV": 2.38, "direct_absorption_at_589_nm_per_μm": 4.0, "efficiency_of_an_ideal_solar_cell_0.5_μm_thick_by_direct_absorption_percent": 25.1}, "structure": {"cell": {"a": 11.376, "b": 12.761, "c": 8.859}, "sites": [["Rb", "4a", 0, 0, 0], ["Rb", "8b", 0.25, 0.25, 0.0956], ["Nb", "4a", 0, 0, 0.5211], ["Po", "8c", 0, 0.1781, 0.3478], ["Se", "8d", 0.1704, 0, 0.6772]], "relaxed_in": "r²SCAN+rVV10", "starting_structure": "a guess, made by putting other elements into another crystal's structure, with its cell estimated from like compounds, by learned potentials and a fit to DFT's volumes"}, "ground_state": {"method": "r²SCAN+rVV10", "program": "dft", "energy_above_hull_meV_per_atom": 59, "magnetic_order": "none"}, "notes_on_the_results": {"notes": ["Every transition is moved up by 0.41 eV, which makes the least direct gap 1.83 eV, as in HSE06. That is also its band gap.", "The transition across r²SCAN+rVV10's least direct gap, at the zone-boundary point k = (0, 0, 1), is weak: its Kane energy 2|p|²/m is 0.73 eV, as a mean over polarisations (0.00 along a, 2.2 along b and 0.00 along c). The first transition at that point whose mean Kane energy is 1 eV or more lies 1.93 eV higher.", "Some polarisation reaches 1 per μm at 1.83 eV, and at 2.23 eV all of them do, a spread of 0.41 eV. By axis, it is first reached at 2.14 eV along a, 1.83 eV along b and 2.23 eV along c.", "Up to 9 eV, the mean ε₂, smoothed by 0.1 eV, has 5 peaks, of which the lowest in energy and the most prominent are 5.2 at 2.8 eV, 6.0 at 3.7 eV, 6.4 at 4.4 eV and 6.1 at 5.8 eV.", "Light of 589 nm lies above the direct gap, so the index there is the real part of a complex one, which we haven't tested and which can change fast with the wavelength. The mean index rises by 0.1871 from 656 to 486 nm, for an Abbe number of 9.6, which doesn't count, since the crystal absorbs at or near those wavelengths.", "Sunlight (AM1.5G) offers 18.9 mA/cm² above the band gap of 1.83 eV, of which a film 500 nm thick on a mirror, with no reflection at its front, absorbs 17.9. With only the radiative loss of a perfect absorber with that gap, a film's efficiency would be 25.1%.", "Spin–orbit coupling, which is left out, narrows the least direct gap by 0.36 eV, and may move the onsets by as much. The absorption at 589 nm could then be much stronger. A solar cell's efficiency could be far from this one."]}, "run_times": {"this_property": ["HSE06 single point (8 atoms, 4×4×4 k-mesh): 58 s on 16 vCPUs (Intel Xeon).", "r²SCAN+rVV10 single point with independent-particle optics, 2 runs (8 atoms, 4×4×4 k-mesh): 74 s (1 k-point for the optics, 20 empty bands) and 8.1 min (59 empty bands, k·p interpolation between the k-points) on 4 vCPUs (Intel Xeon).", "Together these used 53 vCPU-minutes."]}}